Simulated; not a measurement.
{"formula": "RhZnGa", "space_group": "C2/m", "property": "Bader charges", "method": {"name": "r²SCAN, with Bader's analysis of the density", "program": "our DFT code", "known_error": "In our tests on over 100 crystals, our DFT code's and VASP's mean charges of an element differed by 0.01 e in the median, and by about 0.3 e at most, in perchlorates, where our DFT code's match a calculation with all the electrons."}, "notes": ["A Bader charge is not an oxidation state: in a salt it's usually smaller, and in an alloy it also counts how the atoms share the space.", "Our own script averages the atoms' charges, and gives any maximum of the density on a bond between two like atoms of a non-metal or metalloid to those atoms.", "Electrons between the atoms, as in an electride, count as an atom's unless the density has a maximum there."], "structure": {"cell": {"a": 9.053, "b": 2.926, "c": 6.757, "beta": 111.16}, "sites": [["Rh", "4i", 0.0208, 0, 0.28], ["Zn", "4i", 0.3501, 0, 0.9447], ["Ga", "4i", 0.3306, 0, 0.3916]], "relaxed_in": "r²SCAN", "starting_structure": "a calculated one from the Alexandria database"}, "values": {"mean_charges_e": {"Rh": -0.73, "Zn": 0.27, "Ga": 0.46}, "mean_basin_volumes_Å3": {"Rh": 17.2, "Zn": 12.2, "Ga": 12.3}}, "ground_state": {"method": "r²SCAN", "program": "our DFT code", "energy_above_hull_meV_per_atom": 91, "magnetic_order": "none"}, "run_times": {"this_property": ["Our DFT code, r²SCAN single point with Bader charges (6 atoms, 1,152 k-points): 60 s on 4 vCPUs (Intel Xeon)."]}}